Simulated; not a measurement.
{"formula": "NaMg(CO3)2", "space_group": "R-3", "property": "band gap", "method": {"name": "HSE06, without phonons or spin–orbit coupling", "program": "dft", "known_error": "In our tests HSE06 and r²SCAN disagreed on which magnets are half-metals, as on Co₂MnSi and Co₂FeSi, and we have no test of one spin's gap against measurement."}, "notes": ["HSE06 exaggerates a metal's splitting of the spins, and can make a half-metal of one that really has no such gap, or no moments.", "The calculation keeps the crystal's symmetry, so it could miss a gap that needs orbitals or charges to order, or atoms to pair.", "The remaining notes are on the crystal's structure and ground state.", "r²SCAN can give a metal moments that are too large, or that the real one lacks, and can choose the wrong order."], "caution": "The crystal's structure or ground state is in some doubt; see the notes after the results.", "structure": {"cell": {"a": 4.788, "c": 16.278}, "sites": [["Na", "3a", 0, 0, 0], ["Mg", "3b", 0, 0, 0.5], ["C", "6c", 0, 0, 0.2414], ["O", "18f", 0.0315, 0.2806, 0.242]], "relaxed_in": "r²SCAN", "starting_structure": "a calculated one from the Alexandria database"}, "values": {"band_gap_eV": 0.0, "gap_of_one_spin_eV": 7.95, "sizes_of_the_largest_moments_within_atomic_spheres_μB": {"O": 0.11}}, "ground_state": {"method": "r²SCAN", "program": "dft", "energy_above_hull_meV_per_atom": 68, "band_gap_eV": 0.0, "magnetic_order": "ferromagnetic", "kind_of_order_is_decided_in_this_method": false}, "notes_on_the_results": {"notes": ["It is a half-metal in HSE06: the majority spin has a gap of 7.95 eV, with the Fermi level about 1.5 eV above the gap's lower edge.", "In r²SCAN it is a half-metal too.", "The remaining notes are on the crystal's structure and ground state.", "The magnetic order is undecided, since a rougher run with opposed spins, which are slight within the atomic spheres, ended near or below parallel spins and wasn't followed up.", "The crystal's carriers and moments are those of holes in its anions' p bands. A functional without exact exchange spreads such holes too far, and so can a hybrid on the same symmetric structure. A real crystal would probably trap them, on single anions or in bonds between two, and not be a magnetic metal."]}, "run_times": {"this_property": ["HSE06 single point with band energies (10 atoms, 196 k-points, bands at 8 k-points, spin-polarised): 41 s on 16 vCPUs (Intel Xeon)."]}}